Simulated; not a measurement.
{"formula": "NaFePO4", "space_group": "Pnma", "property": "refractive index and optical absorption", "method": {"name": "r²SCAN+U by independent particles, moved to HSE06's gap, without excitons, local fields, phonons or spin–orbit coupling", "program": "dft", "known_error": "We have no test on magnets, and in our tests on 54 other crystals with direct gaps over 1.2 eV, it missed the refractive index measured below the gap by 3% on average."}, "notes": ["In a magnet one shift for all transitions is crude, and those within an ion's own shell, which colour many such crystals, are missing.", "The onsets share the error of HSE06's gap. In our tests on 44 magnetic insulators of 3d metals, HSE06 missed the measured gap, mostly an edge of absorption, by 0.7 eV on average, and was usually too wide.", "The remaining notes are on the crystal's structure and ground state.", "A real form can lie above another if it is made at high pressure or temperature. DFT can also misrank two forms, as r²SCAN puts rutile above anatase, and hcp Co above bcc.", "In our tests on oxides, the gap in r²SCAN with a U missed measured ones by 0.5 eV on average, and was about as often too wide as too narrow.", "r²SCAN+U can choose the wrong magnetic order, or give one to a crystal that really has none."], "caution": "The crystal's structure or ground state is in some doubt; see the notes after the results.", "values": {"refractive_index_at_long_wavelengths": 1.68, "electronic_permittivity": 2.81, "refractive_index_at_589_nm": 1.69, "refractive_index_at_589_nm_by_polarisation": {"along a": 1.69, "along b": 1.7, "along c": 1.69}, "birefringence_at_long_wavelengths": 0.0, "birefringence_at_589_nm": 0.002, "abbe_number": 52, "onset_of_direct_absorption_at_1_per_μm_eV": 4.17, "onset_above_band_gap_eV": 0.26, "onset_of_direct_absorption_at_10_per_μm_eV": 6.09, "direct_absorption_at_589_nm_per_μm": 0, "efficiency_of_an_ideal_solar_cell_0.5_μm_thick_by_direct_absorption_percent": 0.0}, "measured": ["Measured: refractive index 1.695 (maricite, at 589 nm)."], "structure": {"cell": {"a": 10.4, "b": 6.209, "c": 4.966}, "sites": [["Na", "4a", 0, 0, 0], ["Fe", "4c", 0.2143, 0.25, 0.4819], ["P", "4c", 0.3928, 0.25, 0.94], ["O", "4c", 0.0322, 0.25, 0.6647], ["O", "4c", 0.3889, 0.25, 0.2475], ["O", "8d", 0.1777, 0.5531, 0.3129]], "relaxed_in": "r²SCAN+U (U = 2.5 eV on Fe)", "starting_structure": "a measured one from the Crystallography Open Database"}, "ground_state": {"method": "r²SCAN+U", "program": "dft", "energy_above_hull_meV_per_atom": 7, "magnetic_order": "antiferromagnetic"}, "notes_on_the_results": {"notes": ["Every transition is moved up by 0.65 eV, which makes the least direct gap 3.95 eV, as in HSE06. The band gap in HSE06 is 3.92 eV, and without phonons nothing is absorbed between the two.", "The transition across r²SCAN+U's least direct gap, at Γ, is weak: its Kane energy 2|p|²/m is 0.01 eV, as a mean over polarisations (0.04 along a, 0.00 along b and 0.00 along c). No transition at that point up to 3.0 eV higher has a mean Kane energy of 1 eV.", "Some polarisation reaches 1 per μm at 4.14 eV, and each has done so by 5.21 eV. But they don't all reach it at once until 5.38 eV. By axis, it is first reached at 4.14 eV along a, 5.21 eV along b and 4.15 eV along c.", "Up to 11 eV, the mean ε₂, smoothed by 0.1 eV, has peaks of 1.1 at 6.3 eV and 1.7 at 8.6 eV.", "The remaining notes are on the crystal's structure and ground state.", "The crystal lies 7 meV per atom above another structure of this formula, a measured one (COD 4001804) in space group Pnma too but with its atoms arranged differently."]}, "run_times": {"this_property": ["HSE06 single point with band energies (28 atoms, 18 k-points, bands at 6 k-points, spin-polarised): 70 s on 16 vCPUs (AMD EPYC).", "r²SCAN+U single point with independent-particle optics (28 atoms, 120 k-points, 60-point k-mesh for the optics, 202 bands, k·p interpolation between the k-points, spin-polarised): 75 s on 16 vCPUs (AMD EPYC).", "r²SCAN+U single point with independent-particle optics (28 atoms, 120 k-points, 1 k-point for the optics, 62 empty bands, spin-polarised): 1.7 min on 16 vCPUs (AMD EPYC).", "Together these used 66 vCPU-minutes."]}}